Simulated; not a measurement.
{"formula": "LiGaBr4", "space_group": "P2_1/c", "property": "infrared spectrum", "method": {"name": "r²SCAN+rVV10, from the harmonic vibrations at Γ and the Born charges, with the response to a field in r²SCAN", "program": "dft", "known_error": "In our tests of r²SCAN on 200 measured infrared and Raman lines of 41 crystals, half of the frequencies were within 1.6% and nine in ten within 7%, soft ones worst, but no intensity was compared with a measurement."}, "notes": ["By symmetry, the optical modes are 18Ag + 18Bg, seen in Raman spectra alone; and 17Au + 16Bu, seen in infrared spectra alone.", "Only a few kinds of bond are examined in naming a mode's motion, so it may also stretch others.", "The lines are at their harmonic, transverse frequencies. Stability away from Γ wasn't calculated. Intensities are areas, averaged over directions and for a mole of the formula as it's written. A relative one has the largest as 100, and is null where symmetry forbids the line. Brackets give the direction of the field that is absorbed. Only the main shares of the kinetic energy are given.", "The remaining notes are on the crystal's structure and ground state.", "The gap of a halide in r²SCAN+rVV10 is typically 25 to 35% too narrow, by our tests."], "caution": "Some of these results are doubtful; see the notes after them.", "structure": {"cell": {"a": 7.38, "b": 6.736, "c": 13.48, "beta": 92.85}, "sites": [["Li", "4e", 0.1482, 0.0088, 0.3733], ["Ga", "4e", 0.2984, 0.1772, 0.5998], ["Br", "4e", 0.0632, 0.1745, 0.187], ["Br", "4e", 0.1892, 0.6474, 0.067], ["Br", "4e", 0.3122, 0.1726, 0.945], ["Br", "4e", 0.4315, 0.6867, 0.8052]], "relaxed_in": "r²SCAN+rVV10", "starting_structure": "a calculated one from the Materials Project"}, "values": {"infrared_active_lines": 33, "strongest_line_cm-1": 276, "its_intensity_km_per_mol": 172, "total_intensity_km_per_mol": 1012, "highest_polar_longitudinal_frequency_cm-1": 313, "lines": [{"frequency_cm-1": 28, "symmetry": "Ag", "relative_intensity": null, "raman_active": true, "kinetic_energy": "Br 92%", "motion": "turns GaBr₄ groups"}, {"frequency_cm-1": 31, "symmetry": "Au (∥ b)", "relative_intensity": 0, "raman_active": false, "kinetic_energy": "Br 81%, Ga 17%", "motion": "shifts GaBr₄ groups"}, {"frequency_cm-1": 35, "symmetry": "Bu (⊥ b)", "relative_intensity": 0, "raman_active": false, "kinetic_energy": "Br 78%, Ga 20%", "motion": "shifts GaBr₄ groups"}, {"frequency_cm-1": 37, "symmetry": "Bg", "relative_intensity": null, "raman_active": true, "kinetic_energy": "Br 94%", "motion": "turns GaBr₄ groups"}, {"frequency_cm-1": 41, "symmetry": "Ag", "relative_intensity": null, "raman_active": true, "kinetic_energy": "Br 86%"}, {"frequency_cm-1": 42, "symmetry": "Bg", "relative_intensity": null, "raman_active": true, "kinetic_energy": "Br 80%, Ga 18%", "motion": "shifts GaBr₄ groups"}, {"frequency_cm-1": 47, "symmetry": "Au (∥ b)", "relative_intensity": 0, "raman_active": false, "kinetic_energy": "Br 92%", "motion": "turns GaBr₄ groups"}, {"frequency_cm-1": 49, "symmetry": "Bg", "relative_intensity": null, "raman_active": true, "kinetic_energy": "Br 78%, Ga 21%", "motion": "shifts GaBr₄ groups"}, {"frequency_cm-1": 50, "symmetry": "Ag", "relative_intensity": null, "raman_active": true, "kinetic_energy": "Br 85%"}, {"frequency_cm-1": 50, "symmetry": "Au (∥ b)", "relative_intensity": 0, "raman_active": false, "kinetic_energy": "Br 93%", "motion": "turns GaBr₄ groups"}, {"frequency_cm-1": 52, "symmetry": "Bg", "relative_intensity": null, "raman_active": true, "kinetic_energy": "Br 72%, Ga 27%", "motion": "shifts GaBr₄ groups"}, {"frequency_cm-1": 53, "symmetry": "Ag", "relative_intensity": null, "raman_active": true, "kinetic_energy": "Br 77%, Ga 22%", "motion": "shifts GaBr₄ groups"}, {"frequency_cm-1": 54, "symmetry": "Au (∥ b)", "relative_intensity": 1, "raman_active": false, "kinetic_energy": "Br 90%"}, {"frequency_cm-1": 56, "symmetry": "Ag", "relative_intensity": null, "raman_active": true, "kinetic_energy": "Br 81%, Ga 17%", "motion": "shifts GaBr₄ groups"}, {"frequency_cm-1": 56, "symmetry": "Bu (⊥ b)", "relative_intensity": 0, "raman_active": false, "kinetic_energy": "Br 99%", "motion": "turns GaBr₄ groups"}, {"frequency_cm-1": 58, "symmetry": "Bu (⊥ b)", "relative_intensity": 0, "raman_active": false, "kinetic_energy": "Br 97%", "motion": "turns GaBr₄ groups"}, {"frequency_cm-1": 62, "symmetry": "Bg", "relative_intensity": null, "raman_active": true, "kinetic_energy": "Br 90%", "motion": "turns GaBr₄ groups"}, {"frequency_cm-1": 64, "symmetry": "Au (∥ b)", "relative_intensity": 0, "raman_active": false, "kinetic_energy": "Br 96%", "motion": "turns GaBr₄ groups"}, {"frequency_cm-1": 67, "symmetry": "Ag", "relative_intensity": null, "raman_active": true, "kinetic_energy": "Br 94%", "motion": "turns GaBr₄ groups"}, {"frequency_cm-1": 68, "symmetry": "Bu (⊥ b)", "relative_intensity": 1, "raman_active": false, "kinetic_energy": "Br 98%", "motion": "turns GaBr₄ groups"}, {"frequency_cm-1": 70, "symmetry": "Bg", "relative_intensity": null, "raman_active": true, "kinetic_energy": "Br 95%", "motion": "turns GaBr₄ groups"}, {"frequency_cm-1": 80, "symmetry": "Ag", "relative_intensity": null, "raman_active": true, "kinetic_energy": "Br 93%", "motion": "bends GaBr₄ groups"}, {"frequency_cm-1": 80, "symmetry": "Au (∥ b)", "relative_intensity": 0, "raman_active": false, "kinetic_energy": "Br 97%", "motion": "bends GaBr₄ groups"}, {"frequency_cm-1": 82, "symmetry": "Bu (⊥ b)", "relative_intensity": 1, "raman_active": false, "kinetic_energy": "Br 89%", "motion": "bends GaBr₄ groups"}, {"frequency_cm-1": 82, "symmetry": "Bg", "relative_intensity": null, "raman_active": true, "kinetic_energy": "Br 97%", "motion": "bends GaBr₄ groups"}, {"frequency_cm-1": 84, "symmetry": "Bg", "relative_intensity": null, "raman_active": true, "kinetic_energy": "Br 92%", "motion": "bends GaBr₄ groups"}, {"frequency_cm-1": 85, "symmetry": "Ag", "relative_intensity": null, "raman_active": true, "kinetic_energy": "Br 90%", "motion": "bends GaBr₄ groups"}, {"frequency_cm-1": 92, "symmetry": "Au (∥ b)", "relative_intensity": 0, "raman_active": false, "kinetic_energy": "Br 74%, Ga 25%", "motion": "bends GaBr₄ groups"}, {"frequency_cm-1": 92, "symmetry": "Bu (⊥ b)", "relative_intensity": 0, "raman_active": false, "kinetic_energy": "Br 82%", "motion": "bends GaBr₄ groups"}, {"frequency_cm-1": 95, "symmetry": "Ag", "relative_intensity": null, "raman_active": true, "kinetic_energy": "Br 78%, Ga 19%", "motion": "bends GaBr₄ groups"}, {"frequency_cm-1": 95, "symmetry": "Au (∥ b)", "relative_intensity": 0, "raman_active": false, "kinetic_energy": "Br 89%", "motion": "bends GaBr₄ groups"}, {"frequency_cm-1": 99, "symmetry": "Bu (⊥ b)", "relative_intensity": 0, "raman_active": false, "kinetic_energy": "Br 89%", "motion": "bends GaBr₄ groups"}, {"frequency_cm-1": 99, "symmetry": "Bg", "relative_intensity": null, "raman_active": true, "kinetic_energy": "Br 87%", "motion": "bends GaBr₄ groups"}, {"frequency_cm-1": 101, "symmetry": "Au (∥ b)", "relative_intensity": 0, "raman_active": false, "kinetic_energy": "Br 83%", "motion": "bends GaBr₄ groups"}, {"frequency_cm-1": 106, "symmetry": "Bu (⊥ b)", "relative_intensity": 11, "raman_active": false, "kinetic_energy": "Br 85%", "motion": "bends GaBr₄ groups"}, {"frequency_cm-1": 106, "symmetry": "Au (∥ b)", "relative_intensity": 0, "raman_active": false, "kinetic_energy": "Br 81%, Ga 16%", "motion": "bends GaBr₄ groups"}, {"frequency_cm-1": 107, "symmetry": "Ag", "relative_intensity": null, "raman_active": true, "kinetic_energy": "Br 81%", "motion": "bends GaBr₄ groups"}, {"frequency_cm-1": 111, "symmetry": "Bu (⊥ b)", "relative_intensity": 9, "raman_active": false, "kinetic_energy": "Br 77%, Ga 21%", "motion": "bends GaBr₄ groups"}, {"frequency_cm-1": 113, "symmetry": "Bg", "relative_intensity": null, "raman_active": true, "kinetic_energy": "Br 84%", "motion": "bends GaBr₄ groups"}, {"frequency_cm-1": 114, "symmetry": "Ag", "relative_intensity": null, "raman_active": true, "kinetic_energy": "Br 90%", "motion": "bends GaBr₄ groups"}, {"frequency_cm-1": 117, "symmetry": "Bg", "relative_intensity": null, "raman_active": true, "kinetic_energy": "Br 86%", "motion": "bends GaBr₄ groups"}, {"frequency_cm-1": 155, "symmetry": "Ag", "relative_intensity": null, "raman_active": true, "kinetic_energy": "Li 81%, Br 18%"}, {"frequency_cm-1": 163, "symmetry": "Au (∥ b)", "relative_intensity": 33, "raman_active": false, "kinetic_energy": "Li 86%"}, {"frequency_cm-1": 170, "symmetry": "Bu (⊥ b)", "relative_intensity": 99, "raman_active": false, "kinetic_energy": "Li 79%, Br 18%"}, {"frequency_cm-1": 182, "symmetry": "Bg", "relative_intensity": null, "raman_active": true, "kinetic_energy": "Li 91%"}, {"frequency_cm-1": 202, "symmetry": "Bu (⊥ b)", "relative_intensity": 89, "raman_active": false, "kinetic_energy": "Br 54%, Li 44%"}, {"frequency_cm-1": 202, "symmetry": "Ag", "relative_intensity": null, "raman_active": true, "kinetic_energy": "Br 61%, Li 34%", "motion": "stretches Ga–Br"}, {"frequency_cm-1": 203, "symmetry": "Au (∥ b)", "relative_intensity": 0, "raman_active": false, "kinetic_energy": "Br 68%, Li 30%", "motion": "stretches Ga–Br"}, {"frequency_cm-1": 205, "symmetry": "Bg", "relative_intensity": null, "raman_active": true, "kinetic_energy": "Br 76%, Li 20%", "motion": "stretches Ga–Br"}, {"frequency_cm-1": 210, "symmetry": "Bu (⊥ b)", "relative_intensity": 71, "raman_active": false, "kinetic_energy": "Br 58%, Li 40%", "motion": "stretches Ga–Br"}, {"frequency_cm-1": 210, "symmetry": "Ag", "relative_intensity": null, "raman_active": true, "kinetic_energy": "Br 58%, Li 40%", "motion": "stretches Ga–Br"}, {"frequency_cm-1": 211, "symmetry": "Bg", "relative_intensity": null, "raman_active": true, "kinetic_energy": "Li 53%, Br 42%"}, {"frequency_cm-1": 211, "symmetry": "Au (∥ b)", "relative_intensity": 0, "raman_active": false, "kinetic_energy": "Br 50%, Li 48%"}, {"frequency_cm-1": 227, "symmetry": "Ag", "relative_intensity": null, "raman_active": true, "kinetic_energy": "Li 52%, Br 27%, Ga 21%"}, {"frequency_cm-1": 228, "symmetry": "Bg", "relative_intensity": null, "raman_active": true, "kinetic_energy": "Li 55%, Br 25%, Ga 20%"}, {"frequency_cm-1": 240, "symmetry": "Bu (⊥ b)", "relative_intensity": 91, "raman_active": false, "kinetic_energy": "Li 71%, Br 15%"}, {"frequency_cm-1": 243, "symmetry": "Au (∥ b)", "relative_intensity": 7, "raman_active": false, "kinetic_energy": "Ga 41%, Br 35%, Li 24%", "motion": "stretches Ga–Br antisymmetrically"}, {"frequency_cm-1": 261, "symmetry": "Bg", "relative_intensity": null, "raman_active": true, "kinetic_energy": "Ga 48%, Br 38%", "motion": "stretches Ga–Br antisymmetrically"}, {"frequency_cm-1": 263, "symmetry": "Bu (⊥ b)", "relative_intensity": 43, "raman_active": false, "kinetic_energy": "Ga 53%, Br 36%", "motion": "stretches Ga–Br antisymmetrically"}, {"frequency_cm-1": 266, "symmetry": "Ag", "relative_intensity": null, "raman_active": true, "kinetic_energy": "Ga 48%, Br 36%, Li 16%", "motion": "stretches Ga–Br antisymmetrically"}, {"frequency_cm-1": 276, "symmetry": "Au (∥ b)", "relative_intensity": 100, "raman_active": false, "kinetic_energy": "Li 40%, Ga 33%, Br 26%", "motion": "stretches Ga–Br antisymmetrically"}, {"frequency_cm-1": 282, "symmetry": "Bu (⊥ b)", "relative_intensity": 2, "raman_active": false, "kinetic_energy": "Ga 42%, Br 31%, Li 27%", "motion": "stretches Ga–Br antisymmetrically"}, {"frequency_cm-1": 289, "symmetry": "Bg", "relative_intensity": null, "raman_active": true, "kinetic_energy": "Ga 48%, Br 28%, Li 24%", "motion": "stretches Ga–Br antisymmetrically"}, {"frequency_cm-1": 289, "symmetry": "Ag", "relative_intensity": null, "raman_active": true, "kinetic_energy": "Ga 49%, Br 27%, Li 24%", "motion": "stretches Ga–Br antisymmetrically"}, {"frequency_cm-1": 293, "symmetry": "Au (∥ b)", "relative_intensity": 3, "raman_active": false, "kinetic_energy": "Li 45%, Ga 35%, Br 20%"}, {"frequency_cm-1": 298, "symmetry": "Bu (⊥ b)", "relative_intensity": 24, "raman_active": false, "kinetic_energy": "Ga 57%, Br 33%", "motion": "stretches Ga–Br antisymmetrically"}, {"frequency_cm-1": 306, "symmetry": "Ag", "relative_intensity": null, "raman_active": true, "kinetic_energy": "Ga 48%, Li 26%, Br 26%", "motion": "stretches Ga–Br antisymmetrically"}, {"frequency_cm-1": 310, "symmetry": "Bg", "relative_intensity": null, "raman_active": true, "kinetic_energy": "Ga 49%, Li 26%, Br 26%", "motion": "stretches Ga–Br antisymmetrically"}, {"frequency_cm-1": 311, "symmetry": "Au (∥ b)", "relative_intensity": 0, "raman_active": false, "kinetic_energy": "Ga 61%, Br 32%", "motion": "stretches Ga–Br antisymmetrically"}]}, "ground_state": {"method": "r²SCAN+rVV10", "program": "dft", "energy_above_hull_meV_per_atom": 0, "magnetic_order": "none"}, "notes_on_the_results": {"notes": ["The second strongest line, at 170 cm⁻¹, is 99% as strong as the strongest, so a small error could make them change places.", "The Born charges, as means over directions and each element's atoms, are 1.20 for Li, 2.41 for Ga and −0.90 for Br. A line's dipole needn't follow from the mean Born charges, since their principal values run from −1.59 to −0.44 for Br."]}, "run_times": {"this_property": ["r²SCAN+rVV10 finite-difference Γ-point phonons with their ground state (24 atoms, 18 k-points): 3.1 min on 16 vCPUs (AMD EPYC).", "r²SCAN DFPT permittivity and Born charges with their ground state (24 atoms, 18 k-points, further k-points of its own for the field's response): 22 s on 16 vCPUs (AMD EPYC).", "Together these used 55 vCPU-minutes."]}}